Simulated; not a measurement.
{"formula": "CdIn2O4", "space_group": "Fd-3m", "property": "relaxed structure and ground state", "method": {"name": "BLYP", "program": "dft", "in_general": "The crystal is relaxed with density functional theory in a plane-wave PAW code, using BLYP, a GGA functional, with spin. DFT starts from a learned potential's guess (PET-MAD or PET-OMat) where that lies near the starting structure, and from the starting structure too where the guess goes far. A few collinear magnetic orders are tried wherever a moment survives, and the relaxation keeps the starting symmetry unless such an order lowers it. All this is at 0 K, for perfectly ordered crystals, without zero-point energy, spin–orbit coupling, a Hubbard U or long-range dispersion forces.", "caveats": ["It is calculated as a normal spinel, with all the Cd on the tetrahedral sites. Real samples can be partly inverted."]}, "values": {"volume_Å3_per_atom": 14.94, "density_g_per_cm3": 6.45, "formation_energy_eV_per_atom": -1.456, "band_gap_eV": 0.83, "least_direct_gap_eV": 0.89, "magnetic_order": "none"}, "structure": {"origin_choice": 2, "cell": {"a": 9.422}, "sites": [["Cd", "8a", 0.125, 0.125, 0.125], ["In", "16d", 0.5, 0.5, 0.5], ["O", "32e", 0.2633, 0.2633, 0.2633]], "relaxed_in": "BLYP", "starting_structure": "a measured one from the Crystallography Open Database", "before_relaxation": {"space_group": "Fd-3m", "origin_choice": 2, "cell": {"a": 9.166}, "sites": [["Cd", "8a", 0.125, 0.125, 0.125], ["In", "16d", 0.5, 0.5, 0.5], ["O", "32e", 0.26, 0.26, 0.26]]}}, "measured": ["Measured at an unlisted temperature: a = 9.166 Å (Zeitschrift für Kristallographie 140, 410, 1974; COD 8104161). The relaxed volume is 8.6% larger. In the measured cell, the relaxed fractional coordinates put every atom within 0.06 Å of its measured place."], "notes_on_the_results": {"notes": ["Relaxed CdIn₂O₄: space group Fd-3m, 14 atoms in the primitive cell, 14.94 Å³ per atom, 6.45 g/cm³", "Neighbours: Cd has 4 O at 2.26 Å [CdO₄ tetrahedron]. In has 6 O at 2.24 Å [InO₆ octahedron, angles 83 to 97°]. O has 3 In at 2.24 Å and 1 Cd at 2.26 Å. The shortest In–In distance is 3.33 Å and Cd–In 3.91 Å.", "Formation energy: −1.456 eV per atom, from hcp Cd (space group P6_3/mmc), tetragonal In (space group I4/mmm) and O₂ molecules.", "Magnetism: no moments survive from a start with parallel spins.", "Band gap (BLYP): 0.83 eV, indirect, from L to Γ. The least direct gap is 0.89 eV, at Γ."]}, "run_times": {"this_calculation": ["BLYP single point, 2 runs (14 atoms): 4 s (6×6×6 k-mesh) and 9 s (4×4×4 k-mesh, spin-polarised) on 4 vCPUs.", "BLYP relaxation, 2 runs (14 atoms): 5 s (5×5×5 k-mesh, 2 steps) and 6 s (4×4×4 k-mesh, 5 steps) on 4 vCPUs (AMD EPYC).", "BLYP single point with band energies, 2 runs (14 atoms, 5×5×5 k-mesh): 6 s (bands at 29 k-points) and 9 s (bands at 16 k-points) on 4 vCPUs.", "Together these used 2.6 vCPU-minutes."]}}